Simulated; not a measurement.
{"material": "amorphous C₇₈Si₂₂ at 2.014 g/cm³", "nominal_atomic_percent": {"C": 78.0, "Si": 22.0}, "how_its_cells_were_made": "Learned potentials (NEPs) cooled 6 melts of about 100 atoms (starting temperature 3800 to 4200 K) at 34 to 540 K/ps, at the stated density. Of several coolings of each, the amorphous one of lowest energy was annealed by the learned potential PET-MAD. The amorphous ones were 5 from NEP89. VASP, in r²SCAN+rVV10 without spin, then relaxed each glass's atoms at 0 K. Springs hindered gas molecules from forming while it was hot. The density is an input. So fast a quench leaves far more dangling bonds than a real film has, and the composition may really crystallise or unmix.", "remarks": ["Some of these results are doubtful; see the notes after them."], "cell": "Number 1 of 5. One cell's values scatter about the glass's.", "atoms_in_the_cell": {"C": 78, "Si": 22}, "structure": {"method": "A learned potential's quench, last relaxed in r²SCAN+rVV10 by our DFT code.", "cubic_cell_side_angstrom": 10.863, "positions_angstrom": {"C": [[0.95, 10.47, 10.57], [3.5, 8.9, 8.73], [4.17, 10.09, 3.83], [1.31, 3.63, 6.79], [2.59, 7.98, 8.16], [6.09, 6.25, 5.42], [5.55, 3.62, 8.37], [4.73, 8.71, 7.98], [5.55, 3.49, 9.85], [6.68, 3.44, 7.52], [6.82, 8.52, 6.05], [2.93, 6.78, 4.7], [4.63, 7.68, 6.98], [4.85, 4.54, 2.18], [5.05, 6.67, 2.93], [10.33, 9.27, 4.61], [0.22, 9.34, 10.08], [3.32, 10.13, 9.41], [0.51, 4.65, 7.32], [3.42, 5.51, 4.27], [0.72, 9.2, 5.58], [1.22, 8.23, 7.89], [8.29, 4.59, 4.18], [4.34, 4.14, 7.8], [2.27, 6.97, 6.02], [4.31, 5.49, 3.14], [6.74, 4.09, 6.27], [4.36, 4.62, 6.42], [6.32, 6.37, 2.26], [6.17, 9.52, 2.3], [8.74, 2.77, 5.88], [7.29, 1.12, 10.51], [9.39, 2.76, 9.03], [3.24, 7.28, 7.05], [7.79, 0.64, 8.13], [5.16, 9.22, 3.19], [3.49, 7.93, 4.19], [6.89, 0.49, 0.74], [1.92, 9.84, 4.83], [1.0, 7.88, 6.39], [0.52, 0.29, 0.91], [0.37, 9.1, 8.58], [4.64, 7.89, 3.42], [5.69, 4.99, 5.93], [2.61, 1.36, 10.07], [5.78, 9.6, 8.04], [1.32, 4.27, 10.37], [8.06, 7.85, 3.82], [10.23, 6.42, 2.64], [3.24, 4.37, 8.66], [6.84, 9.49, 7.09], [6.33, 0.02, 1.83], [9.06, 9.35, 5.44], [7.91, 8.6, 5.09], [1.65, 0.18, 4.14], [10.05, 6.21, 1.3], [3.15, 9.3, 4.45], [4.46, 0.16, 9.53], [6.05, 5.07, 1.61], [10.78, 2.29, 8.91], [7.96, 3.83, 5.45], [10.22, 8.73, 0.17], [5.72, 10.67, 9.01], [6.9, 0.57, 9.2], [10.67, 10.45, 1.88], [2.18, 0.01, 9.91], [0.72, 1.75, 1.16], [4.67, 2.68, 10.51], [2.43, 4.55, 9.57], [5.75, 7.47, 6.08], [2.64, 0.97, 3.53], [4.02, 0.58, 3.55], [9.11, 10.21, 6.53], [10.19, 9.17, 1.55], [2.04, 3.96, 5.57], [3.28, 4.56, 5.44], [3.98, 1.47, 9.98], [7.9, 10.43, 7.22]], "Si": [[8.22, 2.39, 7.62], [10.25, 2.01, 5.13], [0.04, 10.31, 7.14], [8.47, 2.6, 10.67], [10.51, 4.31, 8.92], [8.91, 7.34, 0.27], [2.09, 2.35, 2.39], [9.79, 8.15, 3.14], [10.7, 4.7, 0.51], [6.86, 4.39, 0.06], [9.94, 2.7, 1.57], [1.16, 2.41, 10.34], [7.29, 6.18, 4.0], [0.5, 6.07, 6.09], [10.68, 0.1, 3.73], [10.21, 5.18, 4.05], [4.22, 2.95, 1.48], [7.28, 8.0, 1.99], [0.93, 3.51, 4.08], [5.49, 1.47, 2.73], [7.73, 3.27, 2.74], [0.61, 1.84, 7.21]]}}, "density": {"method": "It's an input.", "g_per_cm3": 2.01}, "pressure": {"method": "The static pressure at that density, in r²SCAN+rVV10 by our DFT code.", "known_error": "It was within 1.5 GPa of VASP's in 19 films. It depends on the quench, and isn't a prediction of a deposited film's stress.", "gpa": -2.7}, "thermal_conductivity": {"method": "Calculated by the harmonic theory of Allen and Feldman, in r²SCAN+rVV10 without spin, by our plane-wave PAW DFT code. That relaxed the cell's atoms again at its volume, to 0.003 eV/Å, and found its force constants by perturbation theory, at 500 eV and the k-point (¼, ¼, ¼). They were interpolated to 4×4×4 wavevectors. The long-ranged forces of the Born charges are left out in this cell, where the filled and empty levels at that k-point, which may be a defect's, lie within 0.5 eV, and the levels there are smeared by 0.05 eV. A mode's diffusivity sums its couplings to the others by the heat flux, and we gave that sum's delta function a Gaussian's standard deviation of 2.1 meV, which is four spacings of the lower half of the modes. The modes have Bose–Einstein statistics, and the structure is frozen at every temperature. Anharmonicity, the long free paths of sound waves, any electrons' heat and a film's interfaces are left out.", "known_error": "It failed its check, and can read far too low. For 17 films of silicon nitride, silicon and carbon at room temperature, it gave a median 0.7 of the measured value, and 0.4 to 1.0 for eight in ten. It told them apart no better than one constant does. Hydrogenated silicon came out at a third of the measured value, and a bulk diamond-like carbon at under a tenth. Three carbon films read 0.8 to 1.5 at room temperature, and 0.4 to 0.9 at 100 K.", "cautions": ["Some of these results are doubtful; see the notes after them."], "at_300_k_w_per_m_k": 0.954, "along_x_y_and_z_at_300_k_w_per_m_k": [1.02, 0.884, 0.962], "by_temperature_w_per_m_k": {"100 K": 0.38, "150 K": 0.592, "200 K": 0.752, "250 K": 0.869, "300 K": 0.954, "400 K": 1.07, "500 K": 1.13, "600 K": 1.17}, "notes_on_the_results": {"cautions": ["In this cell, halving or doubling the Gaussian changes the value at 100 K by 11%."]}}, "notes_on_the_results": {"remarks": ["1 of the 6 melts ended with crystallites or stacked layers, and is left out.", "The cells that count have small voids, as 2% of their volume lies over 2.5 Å from any atom."]}, "run_times": ["r²SCAN+rVV10 relaxation, perturbation theory and Allen–Feldman sums in our DFT code (100 atoms): 514 s on 16 vCPUs (AMD EPYC)."]}